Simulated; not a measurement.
{"formula": "HfRh6Al5", "space_group": "Cmmm", "property": "optical response and colour of a metal", "method": {"name": "r²SCAN", "program": "dft", "known_error": "In our tests on 21 metals, its reflectance near 633 nm missed the measured one by 4 percentage points in the median, but by 19 to 28 in copper, TiN and AuAl₂, and in an earlier test by 38 in VN."}, "notes": ["The spectrum is that of independent particles, without local fields or spin–orbit coupling. The free electrons' damping isn't calculated, but taken as 0.1 eV. The transitions between bands are smeared by 0.1 eV, and their lifetimes, which would smooth peaks and dips, are left out.", "A reflectance is a flat surface's at normal incidence, and the colour is that of its mirror reflection in daylight. They and ε are means over polarisations. The film is free-standing and has that mean ε, and the sunlight is AM1.5G. The sphere is far smaller than the wavelength, and a value for a range is a mean over photon energy.", "The lowest plasmon is taken as the first energy at which ε₁ rises through zero with an ε₂ under 2, or under 5 if that zero is sharp. The strongest peak of energy loss can lie far higher. Over 8 eV ε₁ often grazes zero, so the plasmon can be many eV wide, and another zero could have counted. Its energy hasn't been tested against measurement."], "values": {"unscreened_plasma_energy_of_free_electrons_eV": 3.83, "least_unscreened_plasma_energy_over_polarisations_eV": 3.05, "polarisation_of_plasmon_and_onset": "along c", "lowest_plasmon_eV": 19.72, "interband_onset_eV": null, "reflectance_percent": {"450 nm": 42, "550 nm": 44, "633 nm": 47, "650 nm": 48}, "permittivity_at_633_nm": {"ε1": 2.8, "ε2": 15}, "interband_ε2": {"0.5 eV": 39, "0.75 eV": 31, "1 eV": 25, "1.25 eV": 23, "1.5 eV": 18, "2 eV": 15, "3 eV": 13, "5 eV": 8.2}, "colour_CIELAB": {"L*": 72, "a*": 1, "b*": 3, "C*": 3}, "sunlight_absorbed_by_an_opaque_piece_percent": 49, "daylight_through_a_10_nm_film_percent": 31, "width_of_hyperbolic_range_eV": 0.0, "absorption_of_a_small_sphere_in_water_um2_per_um3": {"400 to 700 nm": 15, "700 to 1350 nm": 6.2}, "mean_interband_ε2_from_800_to_2500_nm": 26}, "structure": {"cell": {"a": 4.224, "b": 12.668, "c": 6.256}, "sites": [["Hf", "2a", 0, 0, 0], ["Rh", "4l", 0, 0.5, 0.2612], ["Rh", "8n", 0, 0.1692, 0.2563], ["Al", "2d", 0, 0, 0.5], ["Al", "4i", 0, 0.3295, 0], ["Al", "4j", 0, 0.3345, 0.5]], "relaxed_in": "r²SCAN", "starting_structure": "a calculated one from the Alexandria database"}, "ground_state": {"method": "r²SCAN", "program": "dft", "energy_above_hull_meV_per_atom": 23, "magnetic_order": "none"}, "notes_on_the_results": {"notes": ["The free electrons' plasma energy is 3.83 eV (3.6 along a, 3.1 along b and 4.7 along c). The plasmon is given for light polarised along c, where the crystal conducts best. That polarisation's ε₁ first rises through zero at 2.08 eV, but with an ε₂ of 13 that is too damped to count as a plasmon. The lowest zero that is sharp, or has little loss, is the plasmon at 19.72 eV.", "For light polarised along c, the ε₂ of the transitions between bands is already over 1 at 0.3 eV, the lowest energy that is looked at, so no onset is given. A clear window, in which it stays under 1 just above the plasmon, is looked for only where the plasmon lies under 5 eV.", "At 633 nm, by axis, ε is 5.3 + 15i along a, 4.2 + 16i along b and −1.3 + 14i along c. Depending on the polarisation, it reflects 45% along a, 47% along b and 49% along c, a contrast of 5 points by the unrounded values.", "The absorption of a small sphere of it in water has no strong, clear peak between 0.5 and 5 eV, but rises to 44 μm² per μm³ by 5 eV. The sphere's plasmon needs ε₁ near −3.5 and a small ε₂.", "From 0.68 eV to 2.08 eV, ε₁ is negative for one polarisation and positive for another, and that is the widest of several such stretches. But to count as hyperbolic it has to be larger in size than ε₂ in both, and no such range is 0.05 eV wide. Within that stretch it comes nearest at 1.00 eV, where ε is 1.0 + 21i along a, 12 + 23i along b and −19 + 34i along c."]}, "run_times": {"this_property": ["r²SCAN single point with independent-particle optics (12 atoms, 360 k-points, 180-point k-mesh for the optics, 161 bands, k·p interpolation between the k-points): 2.4 min on 4 vCPUs (AMD EPYC)."]}}